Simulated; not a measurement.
{"material": "ZrO2 with Ca on 6.25% of the cation sites and compensating vacancies on 3.12% of the O sites, as a (001) film at 0% biaxial strain", "series": ["ZrO2 with n Ca on cation sites and n anion vacancies, in a cell of 32 formula units, as a (001) film at 0% strain: the number n changes", "Fluorite oxides with 2 Ca on cation sites and 2 anion vacancies, in a cell of 32 formula units, as a (001) film at 0% strain: the host changes", "ZrO2 with 2 X on cation sites and 2 anion vacancies, in a cell of 32 formula units, as a (001) film at 0% strain: the element X changes", "ZrO2 with 2 Ca on cation sites and 2 anion vacancies, in a cell of 32 formula units, as a (001) film: the strain changes"], "method": "Plane-wave PAW DFT in our DFT code, with static nuclei, in a neutral periodic cell of 32 formula units, Zr30Ca2O62. Structures were searched with the learned potential PET-MAD, which also proposed the steps, and relaxed on r²SCAN+rVV10's forces at the k-point (¼, ¼, ¼). Values in r²SCAN, PBEsol and LDA are each relaxed again in that functional, on its own lattice, and HSE06's are single points on the r²SCAN+rVV10 structures. Energies, gaps and charges are taken on four k-points that include Γ, after a search for lower electronic states, which also tries spin in the main method, and in the others if the gap is narrow. A gap is between the last filled and the first empty level there, a defect's included. The smooth cutoff is centred at 570 eV, or 510 eV in HSE06. The film is a bulk cell with no surfaces, whose plane is held at this strain from the same composition's stress-free polar phase (positive is tensile). It can stretch and shear out of that plane. The polar phase's long axis is a, its polar and spacer layers alternate along b, and its polar axis is c. Space groups are those of the pure oxides. Each phase was tested for a plateau by relaxing its atoms further, towards 0.001 eV/Å, and then its cell if they moved, and any fall of over 0.5 meV per formula unit was kept. The cations are in one fixed quasi-random arrangement. Coordinations are Hoppe's effective ones, with their weighted bond lengths. PET-MAD tried each compensating vacancy or guest anion on each site in turn, separately in each stress-free phase. With several such vacancies that reaches only a few of their arrangements, so a phase's lowest one may lie several to tens of meV per formula unit under the one that is given. The search for the tetragonal phase leans against forms in which Hf and Zr lose their eighth bond, and of two searches for a sevenfold phase, one that keeps it whole is preferred to one that half collapses. Each rival phase is clamped to the same plane, in the lowest of the orientations that fit it best. The polar phase has the film's named orientation, and is listed again in its own lowest one, which is the fair match for its rivals. Lattices are in the first one's axes. The orientations that are tried follow the pure phase's shape and symmetry, so with dopants or vacancies an untried one can lie lower. The other methods keep the main one's orientations, which needn't be their lowest, as the functionals differ in how far they favour a denser one. A phase that wasn't found may last in an orientation that fits less well. Two cells' levels are lined up by the mean electrostatic potential at their O atoms. There is no vibrational, surface or interface energy.", "known_errors": ["The checks against measurements give mean differences, for r²SCAN+rVV10 unless another method is named. Our marks were set beforehand. A value's is in brackets, and changes between compositions or stresses have to be within 50% of their size, with 80% going the right way.", "The polar phase's lattice constants, against measured ones of HfO2 with Ce, Y or Zr and of ZrO2: 0.6% off on 16 values (mark 1%). This met our marks.", "The HSE06 gap, against a film of Hf0.5Zr0.5O2: 6% too high on 1 value (mark 10%). This met our marks.", "The tetragonal phase's energy over the monoclinic's at 0 K, against the heats of that change in hot HfO2 and ZrO2: 28% too high on 2 values (mark 30%); the change is 98% off. This missed our marks.", "Whether the dopants with which one lab found a high remanent polarisation (Y, La, Sr, Ba, Nd, Sm and Er) favour polar over monoclinic HfO2, at 6.25%, more than those with a low one (Al, Ga, In, Mg, Co and Ni): 42 of 42 pairs go the right way. This met our marks. The order within either group wasn't tested.", "Which way HfO2's phases move with more Y, Sr, Ba, Mg or Ce, against experiment: 5 of 6 go the right way. This met our marks. The wrong one is Mg's.", "Other dopants weren't checked, nor the effects of vacancies or strain.", "VASP's r²SCAN+rVV10 differs by 6% on 23 energies (of 36 meV per formula unit on average).", "In undoped crystals, on 33 energies (of 47 meV per formula unit on average), the differences from the RPA are 6% for r²SCAN+rVV10, 33% for r²SCAN, 13% for PBEsol, 35% for LDA and 50% for HSE06.", "A doped cell's stress-free phases are searched twice, the second time harder. So a lower form may remain.", "Another quasi-random arrangement of the dopants changed 84 energies between phases by 24% on average, and 28 meV per formula unit at most."], "doubts": ["Some of these results are doubtful; see the notes after them."], "energy_over_the_polar_phase_meV_per_formula_unit": {"monoclinic (P2₁/c)": {"r²SCAN+rVV10": -11.6, "r²SCAN": -27.6, "PBEsol": -28.9, "HSE06": -38.8, "methods_agree_on_the_sign": "yes among these, but the polar phase isn't kept in LDA"}, "antipolar orthorhombic (Pbca)": {"r²SCAN+rVV10": -6.7, "r²SCAN": -6.1, "HSE06": -2.2, "methods_agree_on_the_sign": "yes among these, but the polar phase isn't kept in LDA"}, "tetragonal (P4₂/nmc)": {"r²SCAN+rVV10": -9.0, "r²SCAN": -4.0, "methods_agree_on_the_sign": "yes among these, but the polar phase isn't kept in LDA"}, "best-oriented polar": {"r²SCAN+rVV10": 0.0, "r²SCAN": 0.0, "PBEsol": 0.0, "HSE06": 0.0, "methods_agree_on_the_sign": "too close to tell among these, but the polar phase isn't kept in LDA"}}, "lowest_of_these": {"r²SCAN": "monoclinic", "PBEsol": "monoclinic", "HSE06": "monoclinic"}, "changes": {"from": "ZrO2 with Ca on 6.25% of the cation sites and compensating vacancies on 3.12% of the O sites, stress-free", "the monoclinic (P2₁/c) phase's energy over that of the polar phase in the film's named orientation, in meV per formula unit": {"r²SCAN+rVV10": 6.9, "r²SCAN": 7.8, "PBEsol": 7.4, "HSE06": 8.6, "methods_agree_on_the_sign": "yes among these, but the polar phase isn't kept in LDA", "note": "In the other case a cell that this rests on has partly collapsed towards another phase or variant. Its record lists a further doubt on this."}, "the antipolar orthorhombic (Pbca) phase's energy over that of the polar phase in the film's named orientation, in meV per formula unit": {"r²SCAN+rVV10": 7.0, "r²SCAN": 5.9, "PBEsol": 6.7, "HSE06": 5.8, "methods_agree_on_the_sign": "yes among these, but the polar phase isn't kept in LDA", "note": "In the other case a cell that this rests on has partly collapsed towards another phase or variant. Its record lists a further doubt on this."}, "the tetragonal (P4₂/nmc) phase's energy over that of the polar phase in the film's named orientation, in meV per formula unit": {"methods_agree_on_the_sign": "yes among these, but the polar phase isn't kept in LDA", "note": "In the other case a cell that this rests on has partly collapsed towards another phase or variant. Its record lists a further doubt on this."}, "the polar phase's gap, in eV": {"r²SCAN+rVV10": 0.0, "r²SCAN": 0.01, "PBEsol": 0.0, "HSE06": 0.0, "methods_agree_on_the_sign": "too close to tell among these, but the polar phase isn't kept in LDA", "note": "In the other case a cell that this rests on has partly collapsed towards another phase or variant. Its record lists a further doubt on this."}, "the polar phase's last filled and first empty levels, in eV": {"HSE06": [-0.01, -0.01]}}, "phases": {"polar orthorhombic (Pca2₁)": {"search": "PET-MAD relaxed 17 starts, of which 17 kept this phase, and r²SCAN+rVV10 refined 1.", "r²SCAN+rVV10": {"a_b_c_A": [5.221, 5.091, 5.136], "angles_deg": [89.2, 89.6, 90.0], "volume_per_cation_site_A3": 34.12, "by_element": {"Ca": {"coordination": 6.9, "bond_A": 2.374, "bader_charge_e": 1.6}, "Zr": {"coordination": 6.6, "bond_A": 2.144, "bader_charge_e": 2.69}, "O": {"coordination": 3.4, "bond_A": 2.151, "bader_charge_e": -1.35}}, "mean_anion_shifts_from_fluorite_A": {"tetragonal_along_a": 0.25, "polar_along_c": 0.18, "antipolar_along_c": 0.166}, "mean_stress_in_the_plane_GPa": 0.0, "rms_shift_from_the_pure_phase_A": 0.31}, "r²SCAN": {"a_b_c_A": [5.239, 5.101, 5.147], "angles_deg": [89.2, 89.6, 90.0]}, "PBEsol": {"a_b_c_A": [5.206, 5.079, 5.123], "angles_deg": [89.1, 89.6, 90.0]}, "gap_eV": {"r²SCAN+rVV10": 4.22, "r²SCAN": 4.23, "PBEsol": 3.72, "HSE06": 5.34}, "lowest_sites_found": [{"what": "anion vacancy", "bonded_sites": ["Zr", "Zr", "Zr"], "nearest_dopant_A": 4.4, "nearest_vacancy_A": 5.8}, {"what": "anion vacancy", "bonded_sites": ["Ca", "Zr", "Zr"], "nearest_dopant_A": 2.1, "nearest_vacancy_A": 5.8}]}, "monoclinic (P2₁/c)": {"search": "PET-MAD relaxed 20 starts, of which 20 kept this phase, and r²SCAN+rVV10 refined 4.", "r²SCAN+rVV10": {"a_b_c_A": [5.221, 5.091, 5.346], "angles_deg": [98.2, 89.9, 90.0], "volume_per_cation_site_A3": 35.16, "by_element": {"Ca": {"coordination": 5.9, "bond_A": 2.26, "bader_charge_e": 1.56}, "Zr": {"coordination": 6.5, "bond_A": 2.132, "bader_charge_e": 2.67}, "O": {"coordination": 3.4, "bond_A": 2.138, "bader_charge_e": -1.34}}, "mean_stress_in_the_plane_GPa": -1.9}, "r²SCAN": {"a_b_c_A": [5.239, 5.101, 5.364], "angles_deg": [98.3, 89.9, 90.0]}, "PBEsol": {"a_b_c_A": [5.206, 5.079, 5.34], "angles_deg": [98.5, 89.9, 90.0]}, "gap_eV": {"r²SCAN+rVV10": 3.84, "r²SCAN": 3.91, "PBEsol": 3.46, "HSE06": 4.97}, "last_filled_and_first_empty_levels'_shifts_from_the_polar_phase_eV": {"HSE06": [-0.09, -0.45]}, "lowest_sites_found": [{"what": "anion vacancy", "bonded_sites": ["Ca", "Zr", "Zr"], "nearest_dopant_A": 2.0, "nearest_vacancy_A": 6.1}, {"what": "anion vacancy", "bonded_sites": ["Ca", "Zr", "Zr"], "nearest_dopant_A": 2.0, "nearest_vacancy_A": 6.1}]}, "antipolar orthorhombic (Pbca)": {"search": "PET-MAD relaxed 19 starts, of which 19 kept this phase, and r²SCAN+rVV10 refined 3.", "r²SCAN+rVV10": {"a_b_c_A": [5.221, 5.091, 5.122], "volume_per_cation_site_A3": 34.04, "by_element": {"Ca": {"coordination": 5.8, "bond_A": 2.312, "bader_charge_e": 1.59}, "Zr": {"coordination": 6.6, "bond_A": 2.142, "bader_charge_e": 2.68}, "O": {"coordination": 3.4, "bond_A": 2.145, "bader_charge_e": -1.35}}, "mean_stress_in_the_plane_GPa": -0.1}, "r²SCAN": {"a_b_c_A": [5.239, 5.101, 5.135]}, "PBEsol": {"a_b_c_A": [5.206, 5.079, 5.112], "angles_deg": [90.0, 89.9, 90.0]}, "gap_eV": {"r²SCAN+rVV10": 3.94, "r²SCAN": 4.0, "PBEsol": 3.52, "HSE06": 5.07}, "last_filled_and_first_empty_levels'_shifts_from_the_polar_phase_eV": {"HSE06": [-0.1, -0.37]}, "lowest_sites_found": [{"what": "anion vacancy", "bonded_sites": ["Ca", "Zr", "Zr"], "nearest_dopant_A": 2.0, "nearest_vacancy_A": 6.6}, {"what": "anion vacancy", "bonded_sites": ["Ca", "Zr", "Zr"], "nearest_dopant_A": 2.0, "nearest_vacancy_A": 6.6}]}, "tetragonal (P4₂/nmc)": {"search": "PET-MAD relaxed 19 starts, of which 19 kept this phase, and r²SCAN+rVV10 refined 3.", "r²SCAN+rVV10": {"a_b_c_A": [5.221, 5.091, 5.137], "angles_deg": [88.8, 90.3, 90.0], "volume_per_cation_site_A3": 34.13, "by_element": {"Ca": {"coordination": 6.9, "bond_A": 2.377, "bader_charge_e": 1.6}, "Zr": {"coordination": 6.7, "bond_A": 2.157, "bader_charge_e": 2.69}, "O": {"coordination": 3.5, "bond_A": 2.166, "bader_charge_e": -1.35}}, "mean_stress_in_the_plane_GPa": 2.9, "rms_shift_from_the_pure_phase_A": 0.3, "share_of_Hf_and_Zr_with_eight_bonds_of_those_that_vacancies_allow": 0.44}, "r²SCAN": {"a_b_c_A": [5.239, 5.101, 5.151], "angles_deg": [88.8, 90.4, 90.0]}, "PBEsol": {"a_b_c_A": [5.206, 5.079, 5.123], "angles_deg": [88.7, 90.4, 90.0]}, "gap_eV": {"r²SCAN+rVV10": 4.39, "r²SCAN": 4.38, "PBEsol": 3.87, "HSE06": 5.52}, "last_filled_and_first_empty_levels'_shifts_from_the_polar_phase_eV": {"HSE06": [-0.08, 0.1]}, "lowest_sites_found": [{"what": "anion vacancy", "bonded_sites": ["Ca", "Zr", "Zr", "Zr"], "nearest_dopant_A": 2.1, "nearest_vacancy_A": 5.7}, {"what": "anion vacancy", "bonded_sites": ["Zr", "Zr", "Zr", "Zr"], "nearest_dopant_A": 4.4, "nearest_vacancy_A": 5.7}]}, "best-oriented polar": {"search": "PET-MAD relaxed 20 starts, of which 19 kept this phase, and r²SCAN+rVV10 refined 3.", "r²SCAN+rVV10": {"a_b_c_A": [5.221, 5.091, 5.136], "angles_deg": [89.2, 89.6, 90.0], "volume_per_cation_site_A3": 34.12, "by_element": {"Ca": {"coordination": 6.9, "bond_A": 2.374, "bader_charge_e": 1.6}, "Zr": {"coordination": 6.6, "bond_A": 2.144, "bader_charge_e": 2.69}, "O": {"coordination": 3.4, "bond_A": 2.151, "bader_charge_e": -1.35}}, "mean_stress_in_the_plane_GPa": 0.0}, "r²SCAN": {"a_b_c_A": [5.239, 5.101, 5.147], "angles_deg": [89.2, 89.6, 90.0]}, "PBEsol": {"a_b_c_A": [5.206, 5.079, 5.123], "angles_deg": [89.1, 89.6, 90.0]}, "gap_eV": {"r²SCAN+rVV10": 4.22, "r²SCAN": 4.23, "PBEsol": 3.72, "HSE06": 5.34}, "last_filled_and_first_empty_levels'_shifts_from_the_polar_phase_eV": {"HSE06": [0.0, 0.0]}}, "non-polar orthorhombic (Pbcn)": {"not_found": "It wasn't found without stress, so it wasn't tried as a film."}}, "r²SCAN+rVV10_structure_of_the_polar_phase": {"cell_A": [[10.441, 0.0, 0.0], [0.0, 10.182, 0.0], [0.068, 0.146, 10.27]], "fractional_positions": {"Ca": "0.0089 0.0222 0.0180; 0.2404 0.4993 0.2443", "Zr": "0.0191 0.0048 0.5006; 0.0082 0.2511 0.2632; 0.9850 0.2458 0.7525; 0.0071 0.5220 0.9982; 0.0157 0.5092 0.4951; 0.9889 0.7445 0.2505; 0.9939 0.7339 0.7366; 0.2432 0.0059 0.2506; 0.2322 0.0081 0.7517; 0.2681 0.2424 0.9898; 0.2672 0.2384 0.4884; 0.2430 0.4964 0.7547; 0.2586 0.7485 0.9966; 0.2687 0.7429 0.5007; 0.5173 0.9997 0.9961; 0.5181 0.0083 0.4921; 0.5008 0.2399 0.2380; 0.4865 0.2416 0.7384; 0.4872 0.5045 0.9911; 0.4958 0.4966 0.5045; 0.4810 0.7335 0.2484; 0.4893 0.7473 0.7474; 0.7546 0.0109 0.2490; 0.7399 0.0123 0.7456; 0.7498 0.2463 0.9963; 0.7676 0.2442 0.4962; 0.7351 0.5079 0.2771; 0.7355 0.5060 0.7565; 0.7317 0.7376 0.0244; 0.7616 0.7480 0.5074", "O": "0.1561 0.1605 0.1370; 0.1227 0.1337 0.3785; 0.1397 0.1443 0.6250; 0.1209 0.1602 0.8722; 0.0476 0.4094 0.1575; 0.1434 0.3779 0.4111; 0.0782 0.4051 0.6731; 0.1694 0.4117 0.9298; 0.1161 0.6627 0.1134; 0.1122 0.6437 0.3780; 0.1382 0.6378 0.6209; 0.1148 0.6413 0.8656; 0.0779 0.9152 0.2023; 0.1895 0.9098 0.4343; 0.0707 0.9062 0.6745; 0.1659 0.9024 0.9149; 0.3971 0.1080 0.1207; 0.3765 0.1121 0.3684; 0.3885 0.1142 0.6180; 0.3670 0.1108 0.8708; 0.3902 0.3622 0.1153; 0.4148 0.3554 0.3809; 0.3384 0.3685 0.6226; 0.3956 0.3673 0.8657; 0.3811 0.6212 0.1167; 0.3671 0.6133 0.3828; 0.3901 0.6166 0.6315; 0.3587 0.6162 0.8746; 0.3295 0.8523 0.1631; 0.4337 0.8511 0.4119; 0.3247 0.8511 0.6700; 0.4273 0.8497 0.9131; 0.6432 0.1111 0.1170; 0.6256 0.1409 0.3690; 0.6380 0.1453 0.6203; 0.6092 0.1440 0.8728; 0.6658 0.3498 0.1715; 0.6571 0.3998 0.4324; 0.5777 0.4075 0.6744; 0.6529 0.4023 0.9177; 0.6184 0.6070 0.1357; 0.6158 0.6395 0.3812; 0.6410 0.6433 0.6350; 0.6061 0.6431 0.8838; 0.5946 0.8667 0.1461; 0.6838 0.9054 0.4098; 0.5785 0.9060 0.6601; 0.6899 0.9020 0.9102; 0.8806 0.1658 0.1370; 0.8761 0.1116 0.3793; 0.8899 0.1148 0.6252; 0.8570 0.1197 0.8736; 0.8927 0.3716 0.3806; 0.8263 0.3545 0.6552; 0.8999 0.3746 0.9070; 0.8659 0.6066 0.1359; 0.8638 0.6206 0.3861; 0.8884 0.6061 0.6309; 0.8644 0.6562 0.8855; 0.8453 0.8665 0.1407; 0.9287 0.8499 0.4221; 0.8291 0.8508 0.6733"}}, "notes_on_the_results": {"doubts": ["In LDA the stress-free polar phase wasn't kept, so it has no film.", "The cell that is listed as the polar phase is strongly distorted, and lies 41% of the way to the tetragonal phase. The other energies count from it.", "The cell that is listed as tetragonal is so only on average. It has distorted with the cell's own period, and only 44% of the Hf and Zr that could have eight bonds keep them. An undistorted tetragonal phase would lie higher.", "The cell that is listed as the best-oriented polar phase is strongly distorted, and lies 41% of the way to the tetragonal phase."]}, "run_times": ["one phase's search with PET-MAD, and its r²SCAN+rVV10 relaxations in our DFT code, 5 runs (94 atoms): 1,024 to 2,749 s each on 4 vCPUs (AMD EPYC).", "one phase's search with PET-MAD, and its r²SCAN+rVV10 relaxations in our DFT code, 5 runs (94 atoms): 1,686 to 4,144 s each on 8 vCPUs (AMD EPYC).", "tighter r²SCAN+rVV10 relaxations of the phases in our DFT code, 6 runs (94 atoms): 43 to 71 s each on 8 vCPUs (AMD EPYC 9755, Intel Xeon).", "one phase's r²SCAN+rVV10 relaxations in our DFT code as a clamped film, with starts and steps from PET-MAD, 5 runs (94 atoms): 136 to 371 s each on 8 vCPUs (AMD EPYC, AMD EPYC 9755).", "r²SCAN+rVV10 single points in our DFT code, with a search for lower electronic states and Bader charges (94 atoms): 1,446 s on 8 vCPUs (AMD EPYC 9755).", "the phases, bands and saddle relaxed again in r²SCAN, in our DFT code, with steps from PET-MAD (94 atoms): 826 s on 8 vCPUs (AMD EPYC 9755).", "tighter r²SCAN relaxations of the phases in our DFT code (94 atoms): 240 s on 8 vCPUs (AMD EPYC 9755).", "r²SCAN single points in our DFT code, with a search for lower electronic states (94 atoms): 520 s on 8 vCPUs (AMD EPYC 9755).", "the phases, bands and saddle relaxed again in PBEsol, in our DFT code, with steps from PET-MAD (94 atoms): 867 s on 8 vCPUs (AMD EPYC 9755).", "tighter PBEsol relaxations of the phases in our DFT code (94 atoms): 183 s on 8 vCPUs (AMD EPYC 9755).", "PBEsol single points in our DFT code, with a search for lower electronic states (94 atoms): 120 s on 8 vCPUs (AMD EPYC 9755).", "the phases, bands and saddle relaxed again in LDA, in our DFT code, with steps from PET-MAD (94 atoms): 130 s on 8 vCPUs (AMD EPYC 9755).", "HSE06 single points in our DFT code, with a search for lower electronic states (94 atoms): 53 s on one H100."]}